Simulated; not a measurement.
{"series": "Core levels of the products of the adsorption of Hhfac on Si₀.₅Ge₀.₅(100)", "what_changes": "how the surface is ended", "about": "These values are gathered from the members' own records, and the series may have further members that aren't given here. A pair of members is compared in the methods that have both. The methods disagree on it if two put it in opposite orders, each by more than any stated margin, and it's otherwise too close to tell if one is within that margin. Signs are counted likewise. A percentage is null where the mean size is within the margin. Agreement between methods doesn't show that they're right.", "quantities": [{"quantity": "O 1s binding energy from the clean face's vacuum level, in eV", "methods_and_checks": ["Plane-wave PAW DFT in VASP 6.6.1, as the difference of total energies with and without a core hole, corrected on a surface for the hole's periodic images. Each functional takes the same structure, which r²SCAN+rVV10 in our DFT code relaxed, mostly from a learned potential's proposal. Each element's binding energies are tied to one measured line, so the functionals' agreement on their size shows little, and it's their changes between members that test them. The runs have a frozen core, and on our test molecules r²SCAN's 2p shifts of Al, Si, P and S were on average 6 to 7% larger than all-electron PySCF's, by up to 0.6 eV, and some metals' were off by as large a share or more. A small shift whose initial- and final-state parts nearly cancel can be off by a larger one. A member with unlike atoms of an element gives the sort that its note names. Unless the quantity names an element, that atom can be of another element from one member to the next, as the one that binds comes first. Outside metals each face has its own zero, its vacuum level, so a change of binding energy between faces includes that of their potentials, and spectra wouldn't show it as it stands. Members can differ in their site and coverage, and their own records have the known errors."], "members": [{"member": "Si₀.₅Ge₀.₅(100)-(2×1), with one H on each dimer atom", "note": "1s of O in C5H3F6O2, bonded to C, and to Si of the surface; its sort is unchecked against measurements", "r²SCAN": 537.02, "HSE06": 536.98, "PBEsol": 537.05}, {"member": "Si₀.₅Ge₀.₅(100), with OH on each dimer's Si and H on its Ge, on alternate sides of the row", "note": "1s of O in C5H2F6O2, bonded to C, and to Si of the surface; its sort is unchecked against measurements", "r²SCAN": 536.68, "HSE06": 536.64, "PBEsol": 536.71}], "agreement": {"margin": 0.1, "all methods": {"on_each_member's_sign": {"agree": 2, "disagree": 0}, "on_each_pair's_order": {"agree": 1, "disagree": 0}}, "HSE06 against r²SCAN": {"on_each_member's_sign": {"agree": 2, "disagree": 0}, "on_each_pair's_order": {"agree": 1, "disagree": 0}, "mean_difference": -0.04, "mean_absolute_difference_as_percent_of_the_mean_size": 0.0, "mean_absolute_difference_in_changes_between_members_as_percent_of_their_mean_size": 0.0}, "PBEsol against r²SCAN": {"on_each_member's_sign": {"agree": 2, "disagree": 0}, "on_each_pair's_order": {"agree": 1, "disagree": 0}, "mean_difference": 0.03, "mean_absolute_difference_as_percent_of_the_mean_size": 0.0, "mean_absolute_difference_in_changes_between_members_as_percent_of_their_mean_size": 0.0}}}, {"quantity": "shift from free Hhfac's O bonded to C, in eV", "methods_and_checks": ["Plane-wave PAW DFT in VASP 6.6.1, as the difference of total energies with and without a core hole, corrected on a surface for the hole's periodic images. Each functional takes the same structure, which r²SCAN+rVV10 in our DFT code relaxed, mostly from a learned potential's proposal. Each element's binding energies are tied to one measured line, so the functionals' agreement on their size shows little, and it's their changes between members that test them. The runs have a frozen core, and on our test molecules r²SCAN's 2p shifts of Al, Si, P and S were on average 6 to 7% larger than all-electron PySCF's, by up to 0.6 eV, and some metals' were off by as large a share or more. A small shift whose initial- and final-state parts nearly cancel can be off by a larger one. A member with unlike atoms of an element gives the sort that its note names. Unless the quantity names an element, that atom can be of another element from one member to the next, as the one that binds comes first. Outside metals each face has its own zero, its vacuum level, so a change of binding energy between faces includes that of their potentials, and spectra wouldn't show it as it stands. Members can differ in their site and coverage, and their own records have the known errors."], "members": [{"member": "Si₀.₅Ge₀.₅(100)-(2×1), with one H on each dimer atom", "note": "1s of O in C5H3F6O2, bonded to C, and to Si of the surface; counted from free Hhfac's O bonded to C; its sort is unchecked against measurements", "HSE06": -1.93, "PBEsol": -1.9}, {"member": "Si₀.₅Ge₀.₅(100), with OH on each dimer's Si and H on its Ge, on alternate sides of the row", "note": "1s of O in C5H2F6O2, bonded to C, and to Si of the surface; counted from free Hhfac's O bonded to C; its sort is unchecked against measurements", "HSE06": -2.27, "PBEsol": -2.24}]}, {"quantity": "F 1s binding energy from the clean face's vacuum level, in eV", "methods_and_checks": ["Plane-wave PAW DFT in VASP 6.6.1, as the difference of total energies with and without a core hole, corrected on a surface for the hole's periodic images. Each functional takes the same structure, which r²SCAN+rVV10 in our DFT code relaxed, mostly from a learned potential's proposal. Each element's binding energies are tied to one measured line, so the functionals' agreement on their size shows little, and it's their changes between members that test them. The runs have a frozen core, and on our test molecules r²SCAN's 2p shifts of Al, Si, P and S were on average 6 to 7% larger than all-electron PySCF's, by up to 0.6 eV, and some metals' were off by as large a share or more. A small shift whose initial- and final-state parts nearly cancel can be off by a larger one. A member with unlike atoms of an element gives the sort that its note names. Unless the quantity names an element, that atom can be of another element from one member to the next, as the one that binds comes first. Outside metals each face has its own zero, its vacuum level, so a change of binding energy between faces includes that of their potentials, and spectra wouldn't show it as it stands. Members can differ in their site and coverage, and their own records have the known errors."], "members": [{"member": "Si₀.₅Ge₀.₅(100)-(2×1), with one H on each dimer atom", "note": "1s of F in C5H3F6O2, bonded to C; its sort is unchecked against measurements", "r²SCAN": 692.79, "HSE06": 692.79, "PBEsol": 692.74}, {"member": "Si₀.₅Ge₀.₅(100), with OH on each dimer's Si and H on its Ge, on alternate sides of the row", "note": "1s of F in C5H2F6O2, bonded to C; its sort is unchecked against measurements", "r²SCAN": 692.41, "HSE06": 692.41, "PBEsol": 692.37}], "agreement": {"margin": 0.1, "all methods": {"on_each_member's_sign": {"agree": 2, "disagree": 0}, "on_each_pair's_order": {"agree": 1, "disagree": 0}}, "HSE06 against r²SCAN": {"on_each_member's_sign": {"agree": 2, "disagree": 0}, "on_each_pair's_order": {"agree": 1, "disagree": 0}, "mean_difference": 0.0, "mean_absolute_difference_as_percent_of_the_mean_size": 0.0, "mean_absolute_difference_in_changes_between_members_as_percent_of_their_mean_size": 0.0}, "PBEsol against r²SCAN": {"on_each_member's_sign": {"agree": 2, "disagree": 0}, "on_each_pair's_order": {"agree": 1, "disagree": 0}, "mean_difference": -0.045, "mean_absolute_difference_as_percent_of_the_mean_size": 0.0, "mean_absolute_difference_in_changes_between_members_as_percent_of_their_mean_size": 2.6}}}, {"quantity": "shift from free Hhfac's F bonded to C, in eV", "methods_and_checks": ["Plane-wave PAW DFT in VASP 6.6.1, as the difference of total energies with and without a core hole, corrected on a surface for the hole's periodic images. Each functional takes the same structure, which r²SCAN+rVV10 in our DFT code relaxed, mostly from a learned potential's proposal. Each element's binding energies are tied to one measured line, so the functionals' agreement on their size shows little, and it's their changes between members that test them. The runs have a frozen core, and on our test molecules r²SCAN's 2p shifts of Al, Si, P and S were on average 6 to 7% larger than all-electron PySCF's, by up to 0.6 eV, and some metals' were off by as large a share or more. A small shift whose initial- and final-state parts nearly cancel can be off by a larger one. A member with unlike atoms of an element gives the sort that its note names. Unless the quantity names an element, that atom can be of another element from one member to the next, as the one that binds comes first. Outside metals each face has its own zero, its vacuum level, so a change of binding energy between faces includes that of their potentials, and spectra wouldn't show it as it stands. Members can differ in their site and coverage, and their own records have the known errors."], "members": [{"member": "Si₀.₅Ge₀.₅(100)-(2×1), with one H on each dimer atom", "note": "1s of F in C5H3F6O2, bonded to C; counted from free Hhfac's F bonded to C (the mean of 6 such atoms, at 694.49 eV in r²SCAN, which lie from 694.41 to 694.63); its sort is unchecked against measurements", "r²SCAN": -1.7, "HSE06": -1.74, "PBEsol": -1.71}, {"member": "Si₀.₅Ge₀.₅(100), with OH on each dimer's Si and H on its Ge, on alternate sides of the row", "note": "1s of F in C5H2F6O2, bonded to C; counted from free Hhfac's F bonded to C (the mean of 6 such atoms, at 694.49 eV in r²SCAN, which lie from 694.41 to 694.63); its sort is unchecked against measurements", "r²SCAN": -2.08, "HSE06": -2.12, "PBEsol": -2.08}], "agreement": {"margin": 0.1, "all methods": {"on_each_member's_sign": {"agree": 2, "disagree": 0}, "on_each_pair's_order": {"agree": 1, "disagree": 0}}, "HSE06 against r²SCAN": {"on_each_member's_sign": {"agree": 2, "disagree": 0}, "on_each_pair's_order": {"agree": 1, "disagree": 0}, "mean_difference": -0.04, "mean_absolute_difference_as_percent_of_the_mean_size": 2.1, "mean_absolute_difference_in_changes_between_members_as_percent_of_their_mean_size": 0.0}, "PBEsol against r²SCAN": {"on_each_member's_sign": {"agree": 2, "disagree": 0}, "on_each_pair's_order": {"agree": 1, "disagree": 0}, "mean_difference": -0.005, "mean_absolute_difference_as_percent_of_the_mean_size": 0.3, "mean_absolute_difference_in_changes_between_members_as_percent_of_their_mean_size": 2.6}}}, {"quantity": "C 1s binding energy from the clean face's vacuum level, in eV", "methods_and_checks": ["Plane-wave PAW DFT in VASP 6.6.1, as the difference of total energies with and without a core hole, corrected on a surface for the hole's periodic images. Each functional takes the same structure, which r²SCAN+rVV10 in our DFT code relaxed, mostly from a learned potential's proposal. Each element's binding energies are tied to one measured line, so the functionals' agreement on their size shows little, and it's their changes between members that test them. The runs have a frozen core, and on our test molecules r²SCAN's 2p shifts of Al, Si, P and S were on average 6 to 7% larger than all-electron PySCF's, by up to 0.6 eV, and some metals' were off by as large a share or more. A small shift whose initial- and final-state parts nearly cancel can be off by a larger one. A member with unlike atoms of an element gives the sort that its note names. Unless the quantity names an element, that atom can be of another element from one member to the next, as the one that binds comes first. Outside metals each face has its own zero, its vacuum level, so a change of binding energy between faces includes that of their potentials, and spectra wouldn't show it as it stands. Members can differ in their site and coverage, and their own records have the known errors."], "members": [{"member": "Si₀.₅Ge₀.₅(100)-(2×1), with one H on each dimer atom", "note": "1s of C in C5H3F6O2, bonded to H, O and 2 C; its sort is unchecked against measurements", "r²SCAN": 291.97, "HSE06": 292.08, "PBEsol": 291.87}, {"member": "Si₀.₅Ge₀.₅(100), with OH on each dimer's Si and H on its Ge, on alternate sides of the row", "note": "1s of C in C5H2F6O2, bonded to O and 2 C, and to Ge of the surface; its sort is unchecked against measurements", "r²SCAN": 291.16, "HSE06": 291.29, "PBEsol": 291.16}], "agreement": {"margin": 0.1, "all methods": {"on_each_member's_sign": {"agree": 2, "disagree": 0}, "on_each_pair's_order": {"agree": 1, "disagree": 0}}, "HSE06 against r²SCAN": {"on_each_member's_sign": {"agree": 2, "disagree": 0}, "on_each_pair's_order": {"agree": 1, "disagree": 0}, "mean_difference": 0.12, "mean_absolute_difference_as_percent_of_the_mean_size": 0.0, "mean_absolute_difference_in_changes_between_members_as_percent_of_their_mean_size": 2.5}, "PBEsol against r²SCAN": {"on_each_member's_sign": {"agree": 2, "disagree": 0}, "on_each_pair's_order": {"agree": 1, "disagree": 0}, "mean_difference": -0.05, "mean_absolute_difference_as_percent_of_the_mean_size": 0.0, "mean_absolute_difference_in_changes_between_members_as_percent_of_their_mean_size": 12.3}}}, {"quantity": "shift from free Hhfac's C bonded to O and 2 C, in eV", "methods_and_checks": ["Plane-wave PAW DFT in VASP 6.6.1, as the difference of total energies with and without a core hole, corrected on a surface for the hole's periodic images. Each functional takes the same structure, which r²SCAN+rVV10 in our DFT code relaxed, mostly from a learned potential's proposal. Each element's binding energies are tied to one measured line, so the functionals' agreement on their size shows little, and it's their changes between members that test them. The runs have a frozen core, and on our test molecules r²SCAN's 2p shifts of Al, Si, P and S were on average 6 to 7% larger than all-electron PySCF's, by up to 0.6 eV, and some metals' were off by as large a share or more. A small shift whose initial- and final-state parts nearly cancel can be off by a larger one. A member with unlike atoms of an element gives the sort that its note names. Unless the quantity names an element, that atom can be of another element from one member to the next, as the one that binds comes first. Outside metals each face has its own zero, its vacuum level, so a change of binding energy between faces includes that of their potentials, and spectra wouldn't show it as it stands. Members can differ in their site and coverage, and their own records have the known errors."], "members": [{"member": "Si₀.₅Ge₀.₅(100)-(2×1), with one H on each dimer atom", "note": "1s of C in C5H3F6O2, bonded to H, O and 2 C; counted from free Hhfac's C bonded to O and 2 C (the one at 294.47 eV in r²SCAN, 1.23, 1.43 and 1.54 Å from its heavy neighbours); its sort is unchecked against measurements", "r²SCAN": -2.49, "HSE06": -2.65, "PBEsol": -2.49}, {"member": "Si₀.₅Ge₀.₅(100), with OH on each dimer's Si and H on its Ge, on alternate sides of the row", "note": "1s of C in C5H2F6O2, bonded to O and 2 C, and to Ge of the surface; counted from free Hhfac's C bonded to O and 2 C (the one at 294.47 eV in r²SCAN, 1.23, 1.43 and 1.54 Å from its heavy neighbours); its sort is unchecked against measurements", "r²SCAN": -3.31, "HSE06": -3.44, "PBEsol": -3.2}], "agreement": {"margin": 0.1, "all methods": {"on_each_member's_sign": {"agree": 2, "disagree": 0}, "on_each_pair's_order": {"agree": 1, "disagree": 0}}, "HSE06 against r²SCAN": {"on_each_member's_sign": {"agree": 2, "disagree": 0}, "on_each_pair's_order": {"agree": 1, "disagree": 0}, "mean_difference": -0.145, "mean_absolute_difference_as_percent_of_the_mean_size": 5.0, "mean_absolute_difference_in_changes_between_members_as_percent_of_their_mean_size": 3.7}, "PBEsol against r²SCAN": {"on_each_member's_sign": {"agree": 2, "disagree": 0}, "on_each_pair's_order": {"agree": 1, "disagree": 0}, "mean_difference": 0.055, "mean_absolute_difference_as_percent_of_the_mean_size": 1.9, "mean_absolute_difference_in_changes_between_members_as_percent_of_their_mean_size": 13.4}}}, {"quantity": "shift from free Hhfac's O bonded to H and C, in eV", "methods_and_checks": ["Plane-wave PAW DFT in VASP 6.6.1, as the difference of total energies with and without a core hole, corrected on a surface for the hole's periodic images. Each functional takes the same structure, which r²SCAN+rVV10 in our DFT code relaxed, mostly from a learned potential's proposal. Each element's binding energies are tied to one measured line, so the functionals' agreement on their size shows little, and it's their changes between members that test them. The runs have a frozen core, and on our test molecules r²SCAN's 2p shifts of Al, Si, P and S were on average 6 to 7% larger than all-electron PySCF's, by up to 0.6 eV, and some metals' were off by as large a share or more. A small shift whose initial- and final-state parts nearly cancel can be off by a larger one. A member with unlike atoms of an element gives the sort that its note names. Unless the quantity names an element, that atom can be of another element from one member to the next, as the one that binds comes first. Outside metals each face has its own zero, its vacuum level, so a change of binding energy between faces includes that of their potentials, and spectra wouldn't show it as it stands. Members can differ in their site and coverage, and their own records have the known errors."], "members": [{"member": "Si₀.₅Ge₀.₅(100)-(2×1), with one H on each dimer atom", "note": "1s of O in C5H3F6O2, bonded to H and C; counted from free Hhfac's O bonded to H and C; its sort is unchecked against measurements", "r²SCAN": -2.29, "HSE06": -2.31, "PBEsol": -2.32}, {"member": "Si₀.₅Ge₀.₅(100), with OH on each dimer's Si and H on its Ge, on alternate sides of the row", "note": "1s of O in C5H2F6O2, bonded to H and C; counted from free Hhfac's O bonded to H and C; its sort is unchecked against measurements", "r²SCAN": -2.61, "HSE06": -2.63, "PBEsol": -2.62}], "agreement": {"margin": 0.1, "all methods": {"on_each_member's_sign": {"agree": 2, "disagree": 0}, "on_each_pair's_order": {"agree": 1, "disagree": 0}}, "HSE06 against r²SCAN": {"on_each_member's_sign": {"agree": 2, "disagree": 0}, "on_each_pair's_order": {"agree": 1, "disagree": 0}, "mean_difference": -0.02, "mean_absolute_difference_as_percent_of_the_mean_size": 0.8, "mean_absolute_difference_in_changes_between_members_as_percent_of_their_mean_size": 0.0}, "PBEsol against r²SCAN": {"on_each_member's_sign": {"agree": 2, "disagree": 0}, "on_each_pair's_order": {"agree": 1, "disagree": 0}, "mean_difference": -0.02, "mean_absolute_difference_as_percent_of_the_mean_size": 0.8, "mean_absolute_difference_in_changes_between_members_as_percent_of_their_mean_size": 6.2}}}, {"quantity": "shift from free Hhfac's C bonded to 3 F and C, in eV", "methods_and_checks": ["Plane-wave PAW DFT in VASP 6.6.1, as the difference of total energies with and without a core hole, corrected on a surface for the hole's periodic images. Each functional takes the same structure, which r²SCAN+rVV10 in our DFT code relaxed, mostly from a learned potential's proposal. Each element's binding energies are tied to one measured line, so the functionals' agreement on their size shows little, and it's their changes between members that test them. The runs have a frozen core, and on our test molecules r²SCAN's 2p shifts of Al, Si, P and S were on average 6 to 7% larger than all-electron PySCF's, by up to 0.6 eV, and some metals' were off by as large a share or more. A small shift whose initial- and final-state parts nearly cancel can be off by a larger one. A member with unlike atoms of an element gives the sort that its note names. Unless the quantity names an element, that atom can be of another element from one member to the next, as the one that binds comes first. Outside metals each face has its own zero, its vacuum level, so a change of binding energy between faces includes that of their potentials, and spectra wouldn't show it as it stands. Members can differ in their site and coverage, and their own records have the known errors."], "members": [{"member": "Si₀.₅Ge₀.₅(100)-(2×1), with one H on each dimer atom", "note": "1s of C in C5H3F6O2, bonded to 3 F and C; counted from free Hhfac's C bonded to 3 F and C (the one at 299.11 eV in r²SCAN, 1.34, 1.34, 1.34 and 1.52 Å from its heavy neighbours); its sort is unchecked against measurements. Of its like atoms that share a line, only the one with the hole gives the shift. They differ in the gas, so a step to another member can include a change of atom.", "r²SCAN": -2.09, "HSE06": -2.11, "PBEsol": -2.1}, {"member": "Si₀.₅Ge₀.₅(100), with OH on each dimer's Si and H on its Ge, on alternate sides of the row", "note": "1s of C in C5H2F6O2, bonded to 3 F and C; counted from free Hhfac's C bonded to 3 F and C (the one at 299.11 eV in r²SCAN, 1.34, 1.34, 1.34 and 1.52 Å from its heavy neighbours); its own record has a doubt; its sort is unchecked against measurements. Its energy was slow to settle, probably as electrons drifted into a level that the hole pulls down, so every functional's value may include some or all of that transfer. Of its like atoms that share a line, only the one with the hole gives the shift. They differ in the gas, so a step to another member can include a change of atom.", "r²SCAN": -2.46, "HSE06": -2.47, "PBEsol": -2.46}], "agreement": {"margin": 0.1, "all methods": {"on_each_member's_sign": {"agree": 2, "disagree": 0}, "on_each_pair's_order": {"agree": 1, "disagree": 0}}, "HSE06 against r²SCAN": {"on_each_member's_sign": {"agree": 2, "disagree": 0}, "on_each_pair's_order": {"agree": 1, "disagree": 0}, "mean_difference": -0.015, "mean_absolute_difference_as_percent_of_the_mean_size": 0.7, "mean_absolute_difference_in_changes_between_members_as_percent_of_their_mean_size": 2.7}, "PBEsol against r²SCAN": {"on_each_member's_sign": {"agree": 2, "disagree": 0}, "on_each_pair's_order": {"agree": 1, "disagree": 0}, "mean_difference": -0.005, "mean_absolute_difference_as_percent_of_the_mean_size": 0.2, "mean_absolute_difference_in_changes_between_members_as_percent_of_their_mean_size": 2.7}}}, {"quantity": "shift from free Hhfac's C bonded to H and 2 C, in eV", "methods_and_checks": ["Plane-wave PAW DFT in VASP 6.6.1, as the difference of total energies with and without a core hole, corrected on a surface for the hole's periodic images. Each functional takes the same structure, which r²SCAN+rVV10 in our DFT code relaxed, mostly from a learned potential's proposal. Each element's binding energies are tied to one measured line, so the functionals' agreement on their size shows little, and it's their changes between members that test them. The runs have a frozen core, and on our test molecules r²SCAN's 2p shifts of Al, Si, P and S were on average 6 to 7% larger than all-electron PySCF's, by up to 0.6 eV, and some metals' were off by as large a share or more. A small shift whose initial- and final-state parts nearly cancel can be off by a larger one. A member with unlike atoms of an element gives the sort that its note names. Unless the quantity names an element, that atom can be of another element from one member to the next, as the one that binds comes first. Outside metals each face has its own zero, its vacuum level, so a change of binding energy between faces includes that of their potentials, and spectra wouldn't show it as it stands. Members can differ in their site and coverage, and their own records have the known errors."], "members": [{"member": "Si₀.₅Ge₀.₅(100)-(2×1), with one H on each dimer atom", "note": "1s of C in C5H3F6O2, bonded to H and 2 C; counted from free Hhfac's C bonded to H and 2 C; its sort is unchecked against measurements", "r²SCAN": -2.31, "HSE06": -2.29, "PBEsol": -2.32}, {"member": "Si₀.₅Ge₀.₅(100), with OH on each dimer's Si and H on its Ge, on alternate sides of the row", "note": "1s of C in C5H2F6O2, bonded to H and 2 C; counted from free Hhfac's C bonded to H and 2 C; its sort is unchecked against measurements", "r²SCAN": -2.8, "HSE06": -2.78, "PBEsol": -2.79}], "agreement": {"margin": 0.1, "all methods": {"on_each_member's_sign": {"agree": 2, "disagree": 0}, "on_each_pair's_order": {"agree": 1, "disagree": 0}}, "HSE06 against r²SCAN": {"on_each_member's_sign": {"agree": 2, "disagree": 0}, "on_each_pair's_order": {"agree": 1, "disagree": 0}, "mean_difference": 0.02, "mean_absolute_difference_as_percent_of_the_mean_size": 0.8, "mean_absolute_difference_in_changes_between_members_as_percent_of_their_mean_size": 0.0}, "PBEsol against r²SCAN": {"on_each_member's_sign": {"agree": 2, "disagree": 0}, "on_each_pair's_order": {"agree": 1, "disagree": 0}, "mean_difference": 0.0, "mean_absolute_difference_as_percent_of_the_mean_size": 0.4, "mean_absolute_difference_in_changes_between_members_as_percent_of_their_mean_size": 4.1}}}, {"quantity": "shift from the substrate's own line, of a surface atom that the species has changed, in eV", "methods_and_checks": ["Plane-wave PAW DFT in VASP 6.6.1, as the difference of total energies with and without a core hole, corrected on a surface for the hole's periodic images. Each functional takes the same structure, which r²SCAN+rVV10 in our DFT code relaxed, mostly from a learned potential's proposal. Each element's binding energies are tied to one measured line, so the functionals' agreement on their size shows little, and it's their changes between members that test them. The runs have a frozen core, and on our test molecules r²SCAN's 2p shifts of Al, Si, P and S were on average 6 to 7% larger than all-electron PySCF's, by up to 0.6 eV, and some metals' were off by as large a share or more. A small shift whose initial- and final-state parts nearly cancel can be off by a larger one. A member with unlike atoms of an element gives the sort that its note names. Unless the quantity names an element, that atom can be of another element from one member to the next, as the one that binds comes first. Outside metals each face has its own zero, its vacuum level, so a change of binding energy between faces includes that of their potentials, and spectra wouldn't show it as it stands. Members can differ in their site and coverage, and their own records have the known errors."], "members": [{"member": "Si₀.₅Ge₀.₅(100)-(2×1), with one H on each dimer atom", "note": "2p3/2 of surface Si bonded to Si and 2 Ge, and to O of the species; its sort is unchecked against measurements", "r²SCAN": 0.98, "HSE06": 0.99, "PBEsol": 0.88}, {"member": "Si₀.₅Ge₀.₅(100), with OH on each dimer's Si and H on its Ge, on alternate sides of the row", "note": "2p3/2 of surface Si bonded to O, Si and Ge, and to O of the species; its sort is unchecked against measurements", "r²SCAN": 1.77, "HSE06": 1.77, "PBEsol": 1.58}], "agreement": {"margin": 0.1, "all methods": {"on_each_member's_sign": {"agree": 2, "disagree": 0}, "on_each_pair's_order": {"agree": 1, "disagree": 0}}, "HSE06 against r²SCAN": {"on_each_member's_sign": {"agree": 2, "disagree": 0}, "on_each_pair's_order": {"agree": 1, "disagree": 0}, "mean_difference": 0.005, "mean_absolute_difference_as_percent_of_the_mean_size": 0.4, "mean_absolute_difference_in_changes_between_members_as_percent_of_their_mean_size": 1.3}, "PBEsol against r²SCAN": {"on_each_member's_sign": {"agree": 2, "disagree": 0}, "on_each_pair's_order": {"agree": 1, "disagree": 0}, "mean_difference": -0.145, "mean_absolute_difference_as_percent_of_the_mean_size": 10.5, "mean_absolute_difference_in_changes_between_members_as_percent_of_their_mean_size": 11.4}}}]}